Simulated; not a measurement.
{"formula": "SrCdCoF6", "space_group": "P-31c", "property": "refractive index and optical absorption", "method": {"name": "r²SCAN+U by independent particles, moved to HSE06's gap, without excitons, local fields, phonons or spin–orbit coupling", "program": "dft", "known_error": "We have no test on magnets, and in our tests on 54 other crystals with direct gaps over 1.2 eV, it missed the refractive index measured below the gap by 3% on average."}, "notes": ["In a magnet one shift for all transitions is crude, and those within an ion's own shell, which colour many such crystals, are missing.", "The onsets share the error of HSE06's gap. In our tests on 44 magnetic insulators of 3d metals, HSE06 missed the measured gap, mostly an edge of absorption, by 0.7 eV on average, and was usually too wide.", "The remaining notes are on the crystal's structure and ground state.", "In our tests on five chlorides and bromides, the gap in r²SCAN with a U was up to 1.5 eV too narrow. We have tested no fluoride, whose gap may be several eV too narrow.", "r²SCAN+U can choose the wrong magnetic order, or give one to a crystal that really has none."], "caution": "The crystal's structure or ground state is in some doubt; see the notes after the results.", "values": {"refractive_index_at_long_wavelengths": 1.49, "electronic_permittivity": 2.21, "refractive_index_at_589_nm": 1.5, "refractive_index_at_589_nm_by_polarisation": {"across c": 1.5, "along c": 1.48}, "birefringence_at_long_wavelengths": 0.023, "birefringence_at_589_nm": 0.024, "abbe_number": 71, "onset_of_direct_absorption_at_1_per_μm_eV": 5.91, "onset_above_band_gap_eV": 1.6, "onset_of_direct_absorption_at_10_per_μm_eV": 7.6, "direct_absorption_at_589_nm_per_μm": 0, "efficiency_of_an_ideal_solar_cell_0.5_μm_thick_by_direct_absorption_percent": 0.0}, "structure": {"cell": {"a": 5.61, "c": 10.178}, "sites": [["Sr", "2b", 0, 0, 0], ["Cd", "2c", "1/3", "2/3", 0.25], ["Co", "2d", "2/3", "1/3", 0.25], ["F", "12i", 0.0243, 0.3645, 0.6398]], "relaxed_in": "r²SCAN+U (U = 2.3 eV on Co)", "starting_structure": "a calculated one from the Alexandria database"}, "ground_state": {"method": "r²SCAN+U", "program": "dft", "energy_above_hull_meV_per_atom": 54, "magnetic_order": "ferromagnetic", "kind_of_order_is_decided_in_this_method": false}, "notes_on_the_results": {"notes": ["Every transition is moved up by 0.86 eV, which makes the least direct gap 4.38 eV, as in HSE06. The band gap in HSE06 is 4.32 eV, and without a phonon or the flip of a spin nothing is absorbed between the two.", "The transition across r²SCAN+U's least direct gap, at Γ, is weak: its Kane energy 2|p|²/m is 0.01 eV, as a mean over polarisations (0.02 across c and 0.00 along c). That is summed over the 2 transitions within about 0.03 eV of the lowest. The first transition at that point whose mean Kane energy is 1 eV or more lies 2.66 eV higher.", "Direct absorption that is under 1 per μm, but can still matter in a thick piece, begins at the least direct gap of 4.38 eV.", "Some polarisation reaches 1 per μm at 5.85 eV, and at 7.02 eV all of them do, a spread of 1.17 eV. By axis, it is first reached at 5.85 eV across c and 7.02 eV along c. In between, the strongest absorption falls back to 0.75 per μm, at 6.08 eV.", "Up to 11 eV, the mean ε₂, smoothed by 0.1 eV, has a peak of 1.6 at 9.1 eV.", "The remaining notes are on the crystal's structure and ground state.", "The magnetic order is undecided, since the lowest states are too close to rank with confidence."]}, "run_times": {"this_property": ["HSE06 single point (18 atoms, 32 k-points, spin-polarised): 38 s on 16 vCPUs (Intel Xeon).", "r²SCAN+U single point with independent-particle optics (18 atoms, 196 k-points, 170 bands, k·p interpolation between the k-points, spin-polarised): 72 s on 16 vCPUs (Intel Xeon).", "r²SCAN+U single point with independent-particle optics (18 atoms, 196 k-points, 1 k-point for the optics, 53 empty bands, spin-polarised): 55 s on 16 vCPUs (Intel Xeon).", "Together these used 44 vCPU-minutes."]}}